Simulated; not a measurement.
{"formula": "NbMn2", "space_group": "P6_3/mmc", "property": "orbital make-up of the electronic states", "method": {"name": "r²SCAN, with Löwdin's projections of the states", "program": "our DFT code", "known_error": "In our tests on 61 crystals, our DFT code and VASP agreed within 0.05 eV on a centre and 1 point on a share nine times in ten, but another choice of orbitals often changes a share by 10 to 60% of itself, and typically moves a centre by 0.1 eV, or by 0.3 for an early metal's d and 0.7 for a metal's p."}, "notes": ["Our DFT code projects the states on free atoms' orbitals, made orthogonal by Löwdin's method, and our own script averages over energy, so counts and shares are approximate.", "A shell's centre is the mean energy of the middle 80% of its filled states, over all its element's atoms, and its marks are the means around their 10% and 90% points. Its count includes its share of the bonds, so a formally empty shell has one too.", "Energies are from the Fermi level, and states are counted down to −12 eV, or −17 for Nb 4d. A shell may have gaps between its marks, so its centre is a mean and needn't be a level. Weight in a distant band can pull a mark far out, and the centre too.", "Densities of states are of both spins, and are converged to about 5%, except beside narrow peaks and in dips. Those at the Fermi level are averaged over about 0.1 eV, so beside a steep edge they take in its tail.", "The rest of the states lies in shells that aren't named, such as most elements' outer s, or in no orbital, as between the atoms. Most metals' empty p shells aren't projected on, so their neighbours' counts and shares take in part of that weight.", "The remaining notes are on the crystal's structure and ground state.", "A non-collinear magnetic order, of which none was calculated, may be lower.", "r²SCAN can give a metal moments that are too large, or that the real one lacks, and can choose the wrong order."], "caution": "The crystal's structure or ground state is in some doubt; see the notes after the results.", "structure": {"cell": {"a": 5.028, "c": 8.047}, "sites": [["Nb", "4f", "1/3", "2/3", 0.069], ["Mn", "2a", 0, 0, 0], ["Mn", "6h", 0.8281, 0.6562, 0.25]], "relaxed_in": "r²SCAN", "starting_structure": "a calculated one from the Materials Project"}, "values": {"filled_shells": {"Nb 4d": {"electrons_per_atom": 4.4, "centre_eV": -1.96, "lower_mark_eV": -4.3, "upper_mark_eV": -0.4}, "Mn 3d": {"electrons_per_atom": 5.7, "centre_eV": -2.85, "lower_mark_eV": -4.2, "upper_mark_eV": -0.9}}, "states_at_the_fermi_level_per_eV_per_atom": 0.78, "mean_states_per_eV_per_atom_in_ranges_from_the_fermi_level": {"−1.5 to 0 eV": 1.1, "−0.3 to 0 eV": 0.76, "0 to 0.3 eV": 0.71, "0 to 1.5 eV": 1.07}, "shares_at_the_fermi_level_percent": {"Nb 4d": 45, "Mn 3d": 42, "the rest": 13}, "states_at_the_fermi_level_per_eV_per_atom_of_its_element": {"Nb 4d": 1.04, "Mn 3d": 0.49}}, "ground_state": {"method": "r²SCAN", "program": "our DFT code", "energy_above_hull_meV_per_atom": 0, "magnetic_order": "antiferromagnetic"}, "notes_on_the_results": {"notes": ["Within 1.5 eV of the Fermi level the density of states, per eV and atom and averaged over about 0.1 eV, is highest (1.68) at −1.20 eV. It stays above half of that from −2.12 to −0.33 eV. Within 1.5 eV of the Fermi level it is lowest (0.70) at +0.20 eV.", "The remaining notes are on the crystal's structure and ground state.", "In its magnetic order, a distortion strains the crystal by up to 1.3% and shifts atoms by up to 0.08 Å, which is averaged out in the structure that is given."]}, "run_times": {"this_property": ["Our DFT code, r²SCAN single point with density of states (24 atoms, 140 k-points, 832-point k-mesh for the density of states, spin-polarised): 1.8 min on 16 vCPUs (AMD EPYC)."]}}